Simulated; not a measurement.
{"formula": "NaEuTi2O6", "space_group": "Pmn2_1", "property": "band gap", "method": {"name": "HSE06, without phonons or spin–orbit coupling", "program": "dft", "known_error": "We have no test on trivalent europium, whose empty 4f level may set the gap, and in our tests on three chalcogenides of divalent europium, whose gaps start from 4f levels, HSE06 was 1 to 1.5 eV narrower than the measured gap."}, "notes": ["The least direct gap is taken within one spin.", "HSE06's band edges were sought on its k-mesh, at points where the ground state's bands lie at or near their edges, and where its own levels pointed to a narrower gap. So a place that symmetry doesn't fix is usually taken from those bands, and is only rough.", "HSE06 with spin–orbit coupling isn't set up here for magnets.", "Spin–orbit coupling, which is left out, splits a partly filled f shell, and may change this gap markedly.", "Coordinates of k are in the reciprocal axes of the conventional cell.", "The remaining notes are on the crystal's structure and ground state.", "r²SCAN puts Eu's filled 4f levels too high, which narrows the gap of a compound of divalent Eu or closes it, and its volume can be 5% too small. It also binds trivalent Eu too weakly, by about 0.6 eV for each Eu atom beyond its usual error, in our test against measurement.", "r²SCAN can choose the wrong magnetic order, or give one to a crystal that really has none."], "caution": "The crystal's structure or ground state is in some doubt; see the notes after the results.", "values": {"band_gap_eV": 2.94, "gap_type": "indirect", "valence_top_at": "near k = (0.2, 0, 0)", "conduction_bottom_at": "near k = (0, 0.5, 0.33)", "least_direct_gap_eV": 2.98, "least_direct_gap_at": "near k = (0.13, 0.48, 0.38)", "band_gap_with_spin_orbit_eV": null}, "structure": {"cell": {"a": 7.655, "b": 5.451, "c": 5.353}, "sites": [["Na", "2a", 0, 0.2239, 0], ["Eu", "2a", 0, 0.7001, 0.496], ["Ti", "4b", 0.2477, 0.2394, 0.4898], ["O", "2a", 0, 0.2655, 0.5651], ["O", "2a", 0, 0.7701, 0.925], ["O", "4b", 0.2102, 0.9476, 0.3058], ["O", "4b", 0.2196, 0.4571, 0.2149]], "relaxed_in": "r²SCAN", "starting_structure": "a calculated one from the Alexandria database"}, "ground_state": {"method": "r²SCAN", "program": "dft", "energy_above_hull_meV_per_atom": 25, "band_gap_eV": 0.51, "magnetic_order": "ferromagnetic"}, "notes_on_the_results": {"notes": ["Both edges belong to the majority spin.", "The remaining notes are on the crystal's structure and ground state.", "The crystal lies 25 meV per atom above another structure of this formula, one from our own calculations in space group Pmc2_1.", "Its Eu has a moment of about 6 μB, which marks it as trivalent, or nearly so. The real trivalent ion has no moment in its ground state, since its orbital moment, which is left out here, cancels its spin. r²SCAN also puts its one empty majority-spin 4f level at or just above the Fermi level, which closes any real gap or makes it far too narrow."]}, "run_times": {"this_property": ["HSE06 single point with band energies (20 atoms, 32 k-points, bands at 6 k-points, spin-polarised): 1.9 min on 16 vCPUs (Intel Xeon)."]}}